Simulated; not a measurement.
{"formula": "C16H28N2O16S2", "space_group": "P-1", "property": "relaxed structure and formation energy", "method": {"name": "r²SCAN+rVV10", "program": "dft", "known_error": "On molecular and organic crystals with hydrogen in our tests, none with a Hubbard U, it put 14 formation energies 0.1 eV per atom below their measured enthalpies, and made volumes 5% too small, on average. Its competing phases and elements may have used any of our builds. Put on one zero, their energies agreed within 0.13 meV per atom in nine of ten, but about one magnetic run in fifty ended in another state."}, "notes": ["The hull is built from a list of measured and predicted phases of these elements, in the same method. Most of those were relaxed by a learned potential and then loosely by DFT, which in a few left the potential's cell as it was.", "The formation energy leaves out zero-point energy, which matters with so much hydrogen, and in our tests those of compounds rich in N–H bonds lay 0.06 to 0.19 eV per atom below their measured enthalpies.", "The cohesive energy is relative to free atoms, and not to free molecules.", "An organic compound can lie far above the hull and still keep, since its bonds change only over high barriers.", "The groups are judged by their atoms' distances, and leave out bonds to metals.", "A label such as C1 counts that element's sites, in the structure's order.", "The formation energy is relative to graphite, H₂ molecules, O₂ molecules, N₂ molecules and orthorhombic S₈.", "Our list of phases has no other structure of this formula, so none was compared.", "In a crystal of molecules, the gap in r²SCAN+rVV10 was typically 35 to 45% narrower than by G₀W₀ in our tests."], "caution": "Some of these results are doubtful; see the notes after them.", "structure": {"cell": {"a": 6.888, "b": 7.008, "c": 12.32, "alpha": 86.51, "beta": 75.97, "gamma": 79.49}, "sites": [["C", "2i", -0.0009, 0.2522, 0.4705], ["C", "2i", 0.0545, 0.7571, 0.6308], ["C", "2i", 0.0914, 0.1779, 0.2745], ["C", "2i", 0.1555, 0.6808, 0.4286], ["C", "2i", 0.2037, 0.1937, 0.4766], ["C", "2i", 0.2951, 0.1222, 0.2798], ["C", "2i", 0.3509, 0.1302, 0.3796], ["C", "2i", 0.4421, 0.6023, 0.0118], ["H", "2i", 0.1342, 0.2426, 0.6302], ["H", "2i", 0.1382, 0.2789, 0.9305], ["H", "2i", 0.2127, 0.7153, 0.6325], ["H", "2i", 0.1798, 0.51, 0.1087], ["H", "2i", 0.1955, 0.7411, 0.1271], ["H", "2i", 0.2092, 0.1169, 0.8411], ["H", "2i", 0.3596, 0.6275, 0.7654], ["H", "2i", 0.3374, 0.4066, 0.7853], ["H", "2i", 0.3385, 0.5634, 0.183], ["H", "2i", 0.3727, 0.6619, 0.9436], ["H", "2i", 0.4091, 0.0684, 0.2058], ["H", "2i", 0.4344, 0.5737, 0.3711], ["H", "2i", 0.4583, 0.3011, 0.9749], ["H", "2i", 0.5068, 0.082, 0.3853], ["O", "2i", 0.0376, 0.3377, 0.0825], ["O", "2i", 0.1128, 0.6794, 0.3366], ["O", "2i", 0.1519, -0.0089, 0.0905], ["O", "2i", 0.1979, 0.8659, 0.8165], ["O", "2i", 0.1927, 0.2564, 0.8508], ["O", "2i", 0.2603, 0.1954, 0.5725], ["O", "2i", 0.339, 0.6222, 0.4436], ["O", "2i", 0.4332, 0.4957, 0.75], ["N", "2i", 0.2781, 0.6024, 0.1144], ["S", "2i", 0.0169, 0.1571, 0.149]], "relaxed_in": "r²SCAN+rVV10", "before_relaxation": {"source": "a measured one from the Crystallography Open Database", "space_group": "P-1", "cell": {"a": 7.111, "b": 7.14, "c": 12.765, "alpha": 87.77, "beta": 75.86, "gamma": 77.36}, "sites": [["C", "2i", 0.0005, 0.2513, 0.4785], ["C", "2i", 0.049, 0.7542, 0.6201], ["C", "2i", 0.0976, 0.1937, 0.2865], ["C", "2i", 0.156, 0.6949, 0.4213], ["C", "2i", 0.2001, 0.2019, 0.4825], ["C", "2i", 0.2963, 0.1459, 0.2907], ["C", "2i", 0.3477, 0.15, 0.3875], ["C", "2i", 0.4401, 0.6023, 0.0061], ["H", "2i", 0.151, 0.246, 0.623], ["H", "2i", 0.163, 0.207, 0.93], ["H", "2i", 0.1816, 0.7227, 0.6231], ["H", "2i", 0.212, 0.557, 0.117], ["H", "2i", 0.234, 0.746, 0.12], ["H", "2i", 0.259, 0.062, 0.855], ["H", "2i", 0.345, 0.553, 0.769], ["H", "2i", 0.35, 0.357, 0.779], ["H", "2i", 0.358, 0.6, 0.161], ["H", "2i", 0.3706, 0.6299, 0.9488], ["H", "2i", 0.3948, 0.1109, 0.2276], ["H", "2i", 0.418, 0.636, 0.373], ["H", "2i", 0.4717, 0.3096, 0.9997], ["H", "2i", 0.4807, 0.1183, 0.3898], ["O", "2i", 0.0682, 0.3604, 0.1045], ["O", "2i", 0.1192, 0.6908, 0.3331], ["O", "2i", 0.157, 0.0202, 0.1029], ["O", "2i", 0.1778, 0.8149, 0.8115], ["O", "2i", 0.2323, 0.1811, 0.8663], ["O", "2i", 0.2569, 0.2011, 0.5755], ["O", "2i", 0.3365, 0.6527, 0.4359], ["O", "2i", 0.4163, 0.4401, 0.7562], ["N", "2i", 0.2954, 0.6292, 0.1119], ["S", "2i", 0.0318, 0.1885, 0.1623]]}}, "values": {"formation_energy_eV_per_atom": -0.659, "energy_above_hull_meV_per_atom": 126, "cohesive_energy_eV_per_atom": 4.57, "band_gap_eV": 3.21, "gap_is_direct": false, "least_direct_gap_eV": 3.3, "density_g_per_cm3": 1.66, "volume_Å3_per_atom": 8.86, "magnetic_order": "none", "covalent_groups_of_non_metals_per_formula_unit": {"C7H5O6S": 2, "C2H10N2": 1, "H2O": 4}, "dimensions_of_bonding": 0, "is_polar": false, "nearest_neighbours_Å": {"H–O": 0.97, "H–N": 1.03, "C–H": 1.08, "C–O": 1.24, "C–C": 1.38, "O–S": 1.46}, "neighbours": {"C1": "3 C (1 at 1.39, 1 at 1.41 and 1 at 1.47 Å)", "C2, C6 and C7": "1 H at 1.08 to 1.09 Å and 2 C at 1.38 to 1.40 Å (C–C–C 120°)", "C3": "2 C at 1.38 and 1.40 Å (120° apart) and 1 S at 1.76 Å", "C4": "2 O at 1.24 and 1.31 Å (123° apart) and 1 C at 1.47 Å", "C5": "1 O at 1.33 Å and 2 C at 1.40 and 1.41 Å", "C8": "2 H at 1.09 Å (109° apart), 1 N at 1.48 Å and 1 C at 1.52 Å (N–C–C 110°)", "H1, H8 and H12": "1 O at 1.00 to 1.01 Å, facing 1 O at 1.60 to 1.65 Å (O–H···O 149 to 175°)", "H2, H6 and H7": "1 O at 0.97 Å, facing 1 O at 1.82 to 1.88 Å (O–H···O 170 to 176°)", "H3, H10, H11, H13 and H14": "1 C at 1.08 to 1.09 Å", "H4, H5 and H9": "1 N at 1.03 to 1.04 Å, facing 1 O at 1.77 to 1.92 Å (N–H···O 151 to 172°)", "O1, O3 and O4": "1 S at 1.46 to 1.48 Å", "O2": "1 C at 1.24 Å", "O5 and O8": "2 H at 0.97 to 1.00 Å (106 to 107° apart)", "O6 and O7": "1 H at 1.00 to 1.01 Å and 1 C at 1.31 to 1.33 Å", "N": "3 H (2 at 1.03 and 1 at 1.04 Å) and 1 C at 1.48 Å", "S": "3 O (1 at 1.46, 1 at 1.47 and 1 at 1.48 Å) and 1 C at 1.76 Å"}, "lowest_mixture_of_other_formulas": [{"formula": "H2O", "space_group": "R-3", "share_of_atoms": 0.422, "formation_energy_eV_per_atom": -1.067, "structure_is_from": "the Materials Project"}, {"formula": "NH4HCO3", "space_group": "Pccn", "share_of_atoms": 0.312, "formation_energy_eV_per_atom": -0.965, "structure_is_from": "the Materials Project"}, {"formula": "C", "share_of_atoms": 0.211}, {"formula": "S", "share_of_atoms": 0.031}, {"formula": "CO2", "space_group": "Pa-3", "share_of_atoms": 0.023, "formation_energy_eV_per_atom": -1.384, "structure_is_from": "the Materials Project"}], "energy_above_that_mixture_meV_per_atom": 126}, "measured": ["Measured at 295 K: a = 7.111 Å, b = 7.140 Å, c = 12.765 Å, α = 87.77°, β = 75.86° and γ = 77.36° (Gao et al., Acta Crystallographica E, 2004; COD 2204652). The relaxed volume is 7.5% smaller. In the measured cell, the relaxed fractional coordinates put the farthest atom 0.60 Å from its measured place."], "notes_on_the_results": {"notes": ["DFT reaches this structure both by itself and after a learned potential has taken the relaxation's first steps. No distortion of lower symmetry was looked for, except any that an order of spins or orbitals brings, so the crystal may be unstable against one.", "The crystal's relaxation moved far from the starting structure.", "Its volume ends 7% smaller than in the measured structure from which it began. The calculation leaves out thermal and zero-point expansion.", "The strongest bonds, judged by their lengths, form separate C₇H₅O₆S, C₂H₁₀N₂ and H₂O groups, and the shortest contact between those is H–O at 1.60 Å. Between atoms other than H it is O–O at 2.61 Å.", "No moments survive from a start with parallel spins.", "The band gap is indirect, from the zone-boundary point k = (0.5, 0, 0) to the zone-boundary point k = (0.5, 0.5, 0). The least direct gap lies at the zone-boundary point k = (0.5, 0.5, 0). Here k is in the reciprocal axes of the conventional cell."]}, "run_times": {"relaxation_and_ground_state": ["The learned potential PET-MAD, first guess at the structure, which DFT may not use (64 atoms): 35 s on 4 vCPUs (Intel Xeon).", "r²SCAN+rVV10 single point, 2 runs (64 atoms, spin-polarised): 14 s (18 k-points) and 17 s (24 k-points) on 16 vCPUs (AMD EPYC).", "r²SCAN+rVV10 relaxation, 4 runs (64 atoms): from 16 s (12 k-points, 5 steps) to 52 s (12 k-points, 13 steps) on 16 vCPUs, summing to 2.4 min.", "r²SCAN+rVV10 single point with band energies, 2 runs (64 atoms, 24 k-points): 19 s (bands at 44 k-points) and 37 s (bands at 105 k-points) on 16 vCPUs (AMD EPYC).", "Together these used 64 vCPU-minutes."]}}